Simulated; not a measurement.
{"formula": "NiVSe4", "space_group": "Cm", "property": "magnetic moments under pressure", "method": {"name": "r²SCAN+rVV10, from cells of slightly less and more volume with the shape and atoms relaxed, at 0 K", "program": "dft", "known_error": "In our tests of r²SCAN on three strongly magnetic metals, the net moment's fall with pressure was within 12% of the measured one in two of them, but three times too small in YFe₂, and in 29 crystals whose d ln m/d ln V was 1 or more, another meta-GGA found no magnetic order in half, and typically differed by a factor of two in the rest."}, "notes": ["Its molecules, chains or layers are only weakly bound to one another, so the modulus, and any slope per GPa, is rough.", "The remaining notes are on the crystal's structure and ground state.", "Without a U, r²SCAN+rVV10 can turn an insulating sulfide or selenide with moments into a metal, as r²SCAN did GaV₄S₈ in our tests, though most such metals had no gap in HSE06 either.", "r²SCAN+rVV10 can give a metal moments that are too large, or that the real one lacks, and can choose the wrong order."], "caution": "The crystal's structure or ground state is in some doubt; see the notes after the results.", "values": {"log_moment_slope_with_log_volume": 0.5, "hydrostatic_bulk_modulus_GPa": 36.3}, "structure": {"cell": {"a": 12.825, "b": 3.441, "c": 6.088, "beta": 117.91}, "sites": [["Ni", "2a", 0, 0, 0], ["V", "2a", 0.4947, 0, 0.5156], ["Se", "2a", 0.1163, 0, 0.4455], ["Se", "2a", 0.3822, 0, 0.0459], ["Se", "2a", 0.6232, 0, 0.9681], ["Se", "2a", 0.8665, 0, 0.5528]], "relaxed_in": "r²SCAN+rVV10", "starting_structure": "a calculated one from the Alexandria database"}, "ground_state": {"method": "r²SCAN+rVV10", "program": "dft", "energy_above_hull_meV_per_atom": 62, "magnetic_order": "ferromagnetic", "kind_of_order_is_decided_in_this_method": false}, "notes_on_the_results": {"notes": ["With 2% less and more volume (steps of 0.02 in ln V), and the shape and atoms relaxed, in the same magnetic order, the pressure changes by +0.79 and −0.66 GPa, which is a bulk modulus of 36.3 GPa. Each 1% of volume changes a by 0.60%, b by 0.11% and c by 0.12%, and the angles too.", "The integral of the spin density's size, which is 0.40 μB per atom, changes by −1.04% when squeezed and by +0.96% when stretched, so d ln m/d ln V is 0.50. The net moment changes by +0.016 and −0.008 μB per formula unit.", "The remaining notes are on the crystal's structure and ground state.", "The crystal's relaxation moved far from the starting structure.", "The magnetic order is undecided, since the lowest states are too close to rank with confidence."]}, "run_times": {"this_property": ["r²SCAN+rVV10 relaxation in a fixed cell, 9 runs (6 atoms, 784 k-points, spin-polarised): from 48 s (2 steps) to 5.1 min (6 steps) on 16 vCPUs, summing to 16 min."]}}